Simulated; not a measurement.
{"formula": "C6H14Cl2Na2O9S2", "space_group": "C2/c", "property": "effective masses", "method": {"name": "r²SCAN+rVV10 without spin–orbit coupling or phonons, as the bare bands' conductivity masses, averaged over each edge's carriers at 300 K", "program": "The DFT code and BoltzTraP2 26.3.1", "known_error": "We have no test on bands as narrow as its holes', whose masses depend strongly on the functional, and whose real carriers often hop as small polarons, while in our tests the electrons' masses of 12 semiconductors were 8% off HSE06's."}, "notes": ["The layers lie in the bc plane.", "A carrier's mass is the harmonic mean over directions.", "The distance to the next band is the least at one k-point, among the states within 0.1 eV of the edge.", "A density-of-states mass gives the effective density of states at 300 K, and can lie under the conductivity mass where a band isn't parabolic.", "Values are capped at 50 mₑ. A heavier mass is only rough, and the interpolation's noise can make it far too light.", "Coordinates of k are in the reciprocal axes of the conventional cell.", "The remaining notes are on the crystal's structure and ground state.", "The gap in r²SCAN+rVV10 is typically 20 to 30% too narrow, by our tests."], "values": {"electron_mass_mₑ": 1.7, "electron_masses_by_direction_mₑ": {"along c": 0.74, "along b": 2.4, "normal to the bc plane": "over 50"}, "electron_mass_within_layers_mₑ": 1.1, "electron_density_of_states_mass_mₑ": 2.4, "effective_density_of_conduction_states_at_300_K_per_cm3": 9.6e+19, "conduction_bottom_at": "Γ", "distance_to_the_next_conduction_band_eV": 0.56, "hole_mass_mₑ": 40, "hole_masses_by_direction_mₑ": {"at 3° from c": 20, "along b": "over 50", "at 3° from the normal to the bc plane": "over 50"}, "hole_mass_within_layers_mₑ": 29, "hole_density_of_states_mass_mₑ": 25, "effective_density_of_valence_states_at_300_K_per_cm3": 3.2e+21, "valence_top_at": "near k = (0.83, 0.37, 0)", "distance_to_the_next_valence_band_eV": 0.0}, "structure": {"cell": {"a": 27.494, "b": 5.268, "c": 10.457, "beta": 102.4}, "sites": [["Na", "8f", 0.0448, 0.1097, 0.1296], ["H", "8f", 0.02, 0.2471, 0.8136], ["H", "8f", 0.0964, 0.3221, 0.742], ["H", "8f", 0.1274, 0.0344, 0.4667], ["H", "8f", 0.1609, 0.4436, 0.6772], ["H", "8f", 0.1601, 0.3209, 0.4536], ["H", "8f", 0.1822, 0.1243, 0.1729], ["H", "8f", 0.2226, 0.114, 0.6337], ["C", "8f", 0.1327, 0.2308, 0.5007], ["C", "8f", 0.1497, 0.2478, 0.6501], ["C", "8f", 0.194, 0.0727, 0.6883], ["O", "4e", 0, 0.8648, 0.25], ["O", "8f", 0.036, 0.2339, 0.4745], ["O", "8f", 0.0705, 0.3995, 0.2955], ["O", "8f", 0.0795, 0.3573, 0.9948], ["O", "8f", 0.1125, 0.17, 0.7161], ["S", "8f", 0.0752, 0.3874, 0.4385], ["Cl", "8f", 0.2231, 0.1032, 0.8592]], "relaxed_in": "r²SCAN+rVV10", "starting_structure": "a measured one from the Crystallography Open Database"}, "ground_state": {"method": "r²SCAN+rVV10", "program": "dft", "energy_above_hull_meV_per_atom": 166, "magnetic_order": "none"}, "notes_on_the_results": {"notes": ["Electrons, whose edge lies at Γ: 0.74 mₑ along c, 2.37 along b and 260 normal to the bc plane, with a harmonic mean of 1.69. Within the layers the mass runs from 0.74 mₑ along c to 2.37 along b, with a harmonic mean of 1.13. Their density-of-states mass, with all bands and valleys, is 2.44 mₑ. At the edge's own wavevector, the next band lies 0.63 eV higher. Among the states within 0.1 eV of the edge, that vertical distance falls to about 0.56 eV.", "Holes, whose edge lies at a point near k = (0.83, 0.37, 0): 20.2 mₑ at 3° from c, 52 along b and 180 at 3° from the normal to the bc plane, with a harmonic mean of 40.3. Within the layers the mass runs from 20.2 mₑ along c to 52 along b, with a harmonic mean of 29.2, or 28.8 with the heavier counted as 50. Their density-of-states mass, with all bands and valleys, is 25.2 mₑ. At the edge's own wavevector, the next band lies 0.02 eV lower. Among the states within 0.1 eV of the edge, that vertical distance falls to zero.", "The remaining notes are on the crystal's structure and ground state.", "Its volume ends 6% smaller than in the measured structure from which it began. The calculation leaves out thermal and zero-point expansion."]}, "run_times": {"this_property": ["r²SCAN+rVV10 single point with band energies, 6 runs (70 atoms, 15 k-points): from 7 s (bands at 1 k-point) to 1.7 min (bands at 320 k-points) on 16 vCPUs (AMD EPYC), summing to 5.3 min.", "BoltzTraP2, band interpolation and Boltzmann transport (70 atoms, 10 bands, 434 irreducible k-points): 3 s on 4 vCPUs (AMD EPYC).", "Together these used 86 vCPU-minutes."]}}